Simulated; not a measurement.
{"formula": "Fr4TcO5", "space_group": "I4", "property": "band gap", "method": {"name": "HSE06, without phonons or spin–orbit coupling", "program": "dft", "known_error": "In our one test on a magnet of a 4d or 5d metal HSE06's gap was about 2 eV wider than the measured one, and in 44 magnetic insulators of 3d metals it missed by 0.7 eV on average."}, "notes": ["The least direct gap is taken within one spin.", "HSE06's band edges were sought on its k-mesh, at points where the ground state's bands lie at or near their edges, and where its own levels pointed to a narrower gap. So a place that symmetry doesn't fix is usually taken from those bands, and is only rough.", "Spin–orbit coupling, which is left out, may change this gap.", "An atomic sphere holds only a third to three quarters of a 4d or 5d ion's spin.", "Coordinates of k are in the reciprocal axes of the conventional cell.", "The remaining notes are on the crystal's structure and ground state.", "Nearly all the compounds of Fr from which the hull is built are copies of like elements' compounds, so a missing competing phase is likelier than usual.", "r²SCAN can choose the wrong magnetic order, or give one to a crystal that really has none."], "caution": "The crystal's structure or ground state is in some doubt; see the notes after the results.", "structure": {"cell": {"a": 8.988, "c": 6.173}, "sites": [["Fr", "8c", 0.1105, 0.3013, 0], ["Tc", "2a", 0, 0, 0.4503], ["O", "2a", 0, 0, 0.1665], ["O", "8c", 0.0662, 0.1922, 0.5325]], "relaxed_in": "r²SCAN", "starting_structure": "a guess, made by putting other elements into another crystal's structure, with its cell estimated from like compounds, by learned potentials and a fit to DFT's volumes"}, "values": {"band_gap_eV": 2.03, "gap_type": "indirect, but nearly direct", "valence_top_at": "Γ", "conduction_bottom_at": "near k = (0.27, 0.07, 0)", "least_direct_gap_eV": 2.06, "least_direct_gap_at": "near k = (0.27, 0.07, 0)", "band_gap_with_spin_orbit_eV": null, "sizes_of_the_largest_moments_within_atomic_spheres_μB": {"Tc": 0.46}}, "ground_state": {"method": "r²SCAN", "program": "dft", "energy_above_hull_meV_per_atom": 0, "band_gap_eV": 0.75, "band_gap_with_spin_orbit_eV": 0.75, "magnetic_order": "ferromagnetic", "kind_of_order_is_decided_in_this_method": false}, "notes_on_the_results": {"notes": ["At their nearest, the two edges' k-points lie 0.19 Å⁻¹ apart.", "Both edges belong to the majority spin.", "HSE06 with spin–orbit coupling isn't set up here for magnets. The change that the coupling makes in r²SCAN would leave a gap of 2.03 eV, but what it does to this partly filled shell there needn't hold in HSE06.", "The remaining notes are on the crystal's structure and ground state.", "The magnetic order is undecided, since the lowest states are too close to rank with confidence.", "The gap depends on the order: in r²SCAN and on the same k-points, another state, with opposed spins and no net moment, has a gap that is 0.08 eV wider."]}, "run_times": {"this_property": ["HSE06 single point with band energies (10 atoms, 45 k-points, bands at 7 k-points, spin-polarised): 53 s on 32 vCPUs (Intel Xeon)."]}}